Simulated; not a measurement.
{"formula": "Li2TlInS4", "space_group": "I-4", "property": "electric field gradients and quadrupole couplings", "method": {"name": "r²SCAN", "program": "dft", "known_error": "In our tests on 74 crystals, 83 quadrupole couplings of various elements lay typically 10% from the measured ones, and within 25% four times in five, though small ones can be far off."}, "notes": ["The gradients are for atoms at rest. Vzz is the tensor's principal value of largest size. A coupling is the size of eQVzz/h, for the isotope's tabulated quadrupole moment Q (Stone, IAEA, INDC(NDS)-0833, 2021). A site's number counts its element's sites in the structure's order.", "Spin–orbit coupling is left out, which can move the gradients at and beside Tl and In. In our tests it moved some heavy elements' by next to nothing, and Bi's in Bi₂Se₃ by over half.", "We haven't compared a gradient at Tl with measurement, so the known error doesn't cover it.", "The remaining notes are on the crystal's structure and ground state.", "The gap in r²SCAN is typically 20 to 30% too narrow, by our tests."], "structure": {"cell": {"a": 5.722, "c": 11.377}, "sites": [["Li", "2a", 0, 0, 0], ["Li", "2c", 0, 0.5, 0.25], ["Tl", "2b", 0, 0, 0.5], ["In", "2d", 0, 0.5, 0.75], ["S", "8g", 0.2388, 0.244, 0.1276]], "relaxed_in": "r²SCAN", "starting_structure": "a calculated one from the Open Quantum Materials Database"}, "values": {"sites": {"Li1": {"Vzz_1e21_V_per_m2": 0.0}, "Li2": {"Vzz_1e21_V_per_m2": 0.027, "asymmetry": 0.0, "isotope": "7Li", "quadrupole_coupling_size_MHz": 0.026, "highest_NQR_line_MHz": 0.013}, "Tl": {"Vzz_1e21_V_per_m2": -0.92, "asymmetry": 0.0}, "In": {"Vzz_1e21_V_per_m2": 0.29, "asymmetry": 0.0, "Vzz_axis": "along c", "isotope": "115In", "quadrupole_coupling_size_MHz": 5.44, "highest_NQR_line_MHz": 0.906}, "S": {"Vzz_1e21_V_per_m2": -11.7, "asymmetry": 0.74, "isotope": "33S", "quadrupole_coupling_size_MHz": 19.6, "highest_NQR_line_MHz": 10.7}}}, "ground_state": {"method": "r²SCAN", "program": "dft", "energy_above_hull_meV_per_atom": 1, "magnetic_order": "none"}, "notes_on_the_results": {"notes": ["By Löwdin's projections, In's p orbital along the axis of Vzz holds 0.50 electrons, and the two across it 0.50 each on average. These counts move charge from anions to cations, so they compare only between sites with like neighbours, and to about 0.03 electron. In our tests an imbalance of under 0.2 electron followed the gradient poorly.", "At Li1, Vzz is under 0.005 in size, and is counted as zero."]}, "run_times": {"this_property": ["r²SCAN single point with electric field gradients (8 atoms, 200 k-points): 9 s on 4 vCPUs (AMD EPYC).", "r²SCAN single point (8 atoms, 200 k-points): 9 s on 4 vCPUs (AMD EPYC).", "Together these used 72 vCPU-seconds."]}}